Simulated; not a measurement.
{"formula": "CsLi2(NH2)3", "space_group": "Cmcm", "property": "infrared spectrum", "method": {"name": "r²SCAN+rVV10, from the harmonic vibrations at Γ and the Born charges, with the response to a field in r²SCAN", "program": "dft", "known_error": "In our tests of r²SCAN on 200 measured infrared and Raman lines of 41 crystals, half of the frequencies were within 1.6% and nine in ten within 7%, soft ones worst, but no intensity was compared with a measurement."}, "notes": ["By symmetry, the optical modes are 11Ag + 12B1g + 6B2g + 7B3g, seen in Raman spectra alone; 7B1u + 11B2u + 10B3u, seen in infrared spectra alone; and 5Au, seen in neither.", "Only a few kinds of bond are examined in naming a mode's motion, so it may also stretch others.", "The lines are at their harmonic, transverse frequencies, and a negative one is imaginary. Stability away from Γ wasn't calculated. Intensities are areas, averaged over directions and for a mole of the formula as it's written. A relative one has the largest as 100, and is null where symmetry forbids the line. Brackets give the direction of the field that is absorbed. Only the main shares of the kinetic energy are given.", "Harmonic stretches of bonds to H lie several per cent above the real ones.", "The remaining notes are on the crystal's structure and ground state.", "The gap in r²SCAN+rVV10 is typically 20 to 30% too narrow, by our tests."], "caution": "Some of these results are doubtful; see the notes after them.", "structure": {"cell": {"a": 8.626, "b": 10.992, "c": 5.362}, "sites": [["Cs", "4c", 0, 0.2052, 0.25], ["Li", "8e", 0.3561, 0, 0], ["N", "4c", 0, 0.5966, 0.25], ["N", "8g", 0.2268, 0.9027, 0.25], ["H", "8g", 0.0913, 0.6559, 0.25], ["H", "8g", 0.1181, 0.9397, 0.25], ["H", "8g", 0.2026, 0.812, 0.25]], "relaxed_in": "r²SCAN+rVV10", "starting_structure": "a measured one from the Crystallography Open Database"}, "values": {"infrared_active_lines": 28, "strongest_line_cm-1": null, "as_calculated_for_the_unstable_structure": {"strongest_line_cm-1": 385, "its_intensity_km_per_mol": 802, "total_intensity_km_per_mol": 3096, "highest_polar_longitudinal_frequency_cm-1": 3497, "lines": [{"frequency_cm-1": -123, "symmetry": "B1u (∥ c)", "relative_intensity": 2, "raman_active": false, "kinetic_energy": "H 77%, Li 16%", "motion": "turns NH₂ groups"}, {"frequency_cm-1": -75, "symmetry": "Au", "relative_intensity": null, "raman_active": false, "kinetic_energy": "N 49%, H 40%"}, {"frequency_cm-1": 26, "symmetry": "B2g", "relative_intensity": null, "raman_active": true, "kinetic_energy": "H 97%", "motion": "turns NH₂ groups"}, {"frequency_cm-1": 36, "symmetry": "B3g", "relative_intensity": null, "raman_active": true, "kinetic_energy": "Cs 98%"}, {"frequency_cm-1": 45, "symmetry": "B1g", "relative_intensity": null, "raman_active": true, "kinetic_energy": "Cs 89%"}, {"frequency_cm-1": 51, "symmetry": "Ag", "relative_intensity": null, "raman_active": true, "kinetic_energy": "Cs 99%"}, {"frequency_cm-1": 60, "symmetry": "B3u (∥ a)", "relative_intensity": 4, "raman_active": false, "kinetic_energy": "N 42%, Cs 29%, Li 18%"}, {"frequency_cm-1": 75, "symmetry": "B2u (∥ b)", "relative_intensity": 8, "raman_active": false, "kinetic_energy": "N 49%, Cs 31%"}, {"frequency_cm-1": 85, "symmetry": "B2g", "relative_intensity": null, "raman_active": true, "kinetic_energy": "N 69%, Li 19%", "motion": "shifts NH₂ groups"}, {"frequency_cm-1": 88, "symmetry": "B1g", "relative_intensity": null, "raman_active": true, "kinetic_energy": "N 70%", "motion": "shifts NH₂ groups"}, {"frequency_cm-1": 90, "symmetry": "B1u (∥ c)", "relative_intensity": 14, "raman_active": false, "kinetic_energy": "N 53%, Cs 30%"}, {"frequency_cm-1": 176, "symmetry": "B3g", "relative_intensity": null, "raman_active": true, "kinetic_energy": "N 81%, H 16%", "motion": "shifts NH₂ groups"}, {"frequency_cm-1": 193, "symmetry": "B2u (∥ b)", "relative_intensity": 2, "raman_active": false, "kinetic_energy": "N 87%", "motion": "shifts NH₂ groups"}, {"frequency_cm-1": 196, "symmetry": "B1g", "relative_intensity": null, "raman_active": true, "kinetic_energy": "H 48%, N 38%"}, {"frequency_cm-1": 222, "symmetry": "Ag", "relative_intensity": null, "raman_active": true, "kinetic_energy": "N 80%", "motion": "shifts NH₂ groups"}, {"frequency_cm-1": 227, "symmetry": "B1u (∥ c)", "relative_intensity": 12, "raman_active": false, "kinetic_energy": "N 57%, H 34%", "motion": "shifts NH₂ groups"}, {"frequency_cm-1": 230, "symmetry": "Au", "relative_intensity": null, "raman_active": false, "kinetic_energy": "H 84%, Li 16%", "motion": "turns NH₂ groups"}, {"frequency_cm-1": 231, "symmetry": "B1g", "relative_intensity": null, "raman_active": true, "kinetic_energy": "N 77%, H 19%", "motion": "shifts NH₂ groups"}, {"frequency_cm-1": 232, "symmetry": "B3u (∥ a)", "relative_intensity": 1, "raman_active": false, "kinetic_energy": "N 85%", "motion": "shifts NH₂ groups"}, {"frequency_cm-1": 244, "symmetry": "B2g", "relative_intensity": null, "raman_active": true, "kinetic_energy": "H 50%, Li 48%"}, {"frequency_cm-1": 246, "symmetry": "Ag", "relative_intensity": null, "raman_active": true, "kinetic_energy": "N 84%", "motion": "shifts NH₂ groups"}, {"frequency_cm-1": 262, "symmetry": "B3u (∥ a)", "relative_intensity": 0, "raman_active": false, "kinetic_energy": "H 57%, N 41%", "motion": "shifts NH₂ groups"}, {"frequency_cm-1": 295, "symmetry": "B3g", "relative_intensity": null, "raman_active": true, "kinetic_energy": "N 63%, H 37%", "motion": "shifts NH₂ groups"}, {"frequency_cm-1": 309, "symmetry": "B2g", "relative_intensity": null, "raman_active": true, "kinetic_energy": "H 66%, Li 24%", "motion": "turns NH₂ groups"}, {"frequency_cm-1": 311, "symmetry": "B2u (∥ b)", "relative_intensity": 0, "raman_active": false, "kinetic_energy": "N 80%", "motion": "shifts NH₂ groups"}, {"frequency_cm-1": 313, "symmetry": "B1g", "relative_intensity": null, "raman_active": true, "kinetic_energy": "N 56%, H 25%, Li 19%"}, {"frequency_cm-1": 313, "symmetry": "B1u (∥ c)", "relative_intensity": 1, "raman_active": false, "kinetic_energy": "H 47%, N 28%, Li 25%", "motion": "turns NH₂ groups"}, {"frequency_cm-1": 319, "symmetry": "Ag", "relative_intensity": null, "raman_active": true, "kinetic_energy": "N 75%, H 21%", "motion": "shifts NH₂ groups"}, {"frequency_cm-1": 321, "symmetry": "Au", "relative_intensity": null, "raman_active": false, "kinetic_energy": "N 38%, Li 37%, H 25%"}, {"frequency_cm-1": 324, "symmetry": "B3g", "relative_intensity": null, "raman_active": true, "kinetic_energy": "H 59%, N 32%", "motion": "turns NH₂ groups"}, {"frequency_cm-1": 349, "symmetry": "B1g", "relative_intensity": null, "raman_active": true, "kinetic_energy": "H 74%, Li 23%", "motion": "turns NH₂ groups"}, {"frequency_cm-1": 352, "symmetry": "B3u (∥ a)", "relative_intensity": 7, "raman_active": false, "kinetic_energy": "H 70%, N 24%", "motion": "turns NH₂ groups"}, {"frequency_cm-1": 385, "symmetry": "B1u (∥ c)", "relative_intensity": 100, "raman_active": false, "kinetic_energy": "H 53%, Li 30%, N 16%", "motion": "turns NH₂ groups"}, {"frequency_cm-1": 399, "symmetry": "B2u (∥ b)", "relative_intensity": 0, "raman_active": false, "kinetic_energy": "H 75%", "motion": "turns NH₂ groups"}, {"frequency_cm-1": 411, "symmetry": "B2g", "relative_intensity": null, "raman_active": true, "kinetic_energy": "Li 77%, N 16%"}, {"frequency_cm-1": 415, "symmetry": "Au", "relative_intensity": null, "raman_active": false, "kinetic_energy": "H 74%", "motion": "turns NH₂ groups"}, {"frequency_cm-1": 422, "symmetry": "B3g", "relative_intensity": null, "raman_active": true, "kinetic_energy": "Li 59%, H 27%"}, {"frequency_cm-1": 422, "symmetry": "B3u (∥ a)", "relative_intensity": 19, "raman_active": false, "kinetic_energy": "Li 45%, N 35%, H 19%"}, {"frequency_cm-1": 434, "symmetry": "Ag", "relative_intensity": null, "raman_active": true, "kinetic_energy": "H 79%, N 19%", "motion": "turns NH₂ groups"}, {"frequency_cm-1": 437, "symmetry": "B1u (∥ c)", "relative_intensity": 18, "raman_active": false, "kinetic_energy": "Li 73%"}, {"frequency_cm-1": 448, "symmetry": "Au", "relative_intensity": null, "raman_active": false, "kinetic_energy": "H 77%, Li 23%", "motion": "turns NH₂ groups"}, {"frequency_cm-1": 503, "symmetry": "B3u (∥ a)", "relative_intensity": 43, "raman_active": false, "kinetic_energy": "H 53%, N 24%, Li 23%", "motion": "turns NH₂ groups"}, {"frequency_cm-1": 504, "symmetry": "B1g", "relative_intensity": null, "raman_active": true, "kinetic_energy": "Li 60%, N 21%, H 19%"}, {"frequency_cm-1": 518, "symmetry": "B3g", "relative_intensity": null, "raman_active": true, "kinetic_energy": "H 83%", "motion": "turns NH₂ groups"}, {"frequency_cm-1": 539, "symmetry": "B2u (∥ b)", "relative_intensity": 55, "raman_active": false, "kinetic_energy": "Li 70%"}, {"frequency_cm-1": 547, "symmetry": "B2g", "relative_intensity": null, "raman_active": true, "kinetic_energy": "H 68%, Li 30%", "motion": "turns NH₂ groups"}, {"frequency_cm-1": 554, "symmetry": "B1g", "relative_intensity": null, "raman_active": true, "kinetic_energy": "Li 69%, H 28%"}, {"frequency_cm-1": 554, "symmetry": "Ag", "relative_intensity": null, "raman_active": true, "kinetic_energy": "Li 81%"}, {"frequency_cm-1": 565, "symmetry": "B1u (∥ c)", "relative_intensity": 36, "raman_active": false, "kinetic_energy": "H 69%, Li 26%", "motion": "turns NH₂ groups"}, {"frequency_cm-1": 566, "symmetry": "B2u (∥ b)", "relative_intensity": 8, "raman_active": false, "kinetic_energy": "Li 87%"}, {"frequency_cm-1": 574, "symmetry": "B3g", "relative_intensity": null, "raman_active": true, "kinetic_energy": "H 77%, Li 18%", "motion": "turns NH₂ groups"}, {"frequency_cm-1": 1544, "symmetry": "B1g", "relative_intensity": null, "raman_active": true, "kinetic_energy": "H 92%", "motion": "bends NH₂ groups"}, {"frequency_cm-1": 1545, "symmetry": "Ag", "relative_intensity": null, "raman_active": true, "kinetic_energy": "H 93%", "motion": "bends NH₂ groups"}, {"frequency_cm-1": 1545, "symmetry": "B3u (∥ a)", "relative_intensity": 14, "raman_active": false, "kinetic_energy": "H 93%", "motion": "bends NH₂ groups"}, {"frequency_cm-1": 1546, "symmetry": "B2u (∥ b)", "relative_intensity": 12, "raman_active": false, "kinetic_energy": "H 93%", "motion": "bends NH₂ groups"}, {"frequency_cm-1": 1588, "symmetry": "Ag", "relative_intensity": null, "raman_active": true, "kinetic_energy": "H 93%", "motion": "bends NH₂ groups"}, {"frequency_cm-1": 1603, "symmetry": "B2u (∥ b)", "relative_intensity": 0, "raman_active": false, "kinetic_energy": "H 92%", "motion": "bends NH₂ groups"}, {"frequency_cm-1": 3393, "symmetry": "Ag", "relative_intensity": null, "raman_active": true, "kinetic_energy": "H 95%", "motion": "stretches N–H symmetrically"}, {"frequency_cm-1": 3394, "symmetry": "B2u (∥ b)", "relative_intensity": 3, "raman_active": false, "kinetic_energy": "H 95%", "motion": "stretches N–H symmetrically"}, {"frequency_cm-1": 3415, "symmetry": "B1g", "relative_intensity": null, "raman_active": true, "kinetic_energy": "H 95%", "motion": "stretches N–H symmetrically"}, {"frequency_cm-1": 3416, "symmetry": "B3u (∥ a)", "relative_intensity": 13, "raman_active": false, "kinetic_energy": "H 95%", "motion": "stretches N–H symmetrically"}, {"frequency_cm-1": 3421, "symmetry": "Ag", "relative_intensity": null, "raman_active": true, "kinetic_energy": "H 95%", "motion": "stretches N–H symmetrically"}, {"frequency_cm-1": 3421, "symmetry": "B2u (∥ b)", "relative_intensity": 0, "raman_active": false, "kinetic_energy": "H 96%", "motion": "stretches N–H symmetrically"}, {"frequency_cm-1": 3465, "symmetry": "B1g", "relative_intensity": null, "raman_active": true, "kinetic_energy": "H 92%", "motion": "stretches N–H antisymmetrically"}, {"frequency_cm-1": 3466, "symmetry": "B3u (∥ a)", "relative_intensity": 1, "raman_active": false, "kinetic_energy": "H 92%", "motion": "stretches N–H antisymmetrically"}, {"frequency_cm-1": 3494, "symmetry": "B1g", "relative_intensity": null, "raman_active": true, "kinetic_energy": "H 92%", "motion": "stretches N–H antisymmetrically"}, {"frequency_cm-1": 3494, "symmetry": "B3u (∥ a)", "relative_intensity": 1, "raman_active": false, "kinetic_energy": "H 92%", "motion": "stretches N–H antisymmetrically"}, {"frequency_cm-1": 3495, "symmetry": "B2u (∥ b)", "relative_intensity": 9, "raman_active": false, "kinetic_energy": "H 92%", "motion": "stretches N–H antisymmetrically"}, {"frequency_cm-1": 3496, "symmetry": "Ag", "relative_intensity": null, "raman_active": true, "kinetic_energy": "H 92%", "motion": "stretches N–H antisymmetrically"}]}}, "ground_state": {"method": "r²SCAN+rVV10", "program": "dft", "energy_above_hull_meV_per_atom": 0, "magnetic_order": "none"}, "notes_on_the_results": {"notes": ["No line or strength counts as a value, since the structure is unstable.", "The Born charges, as means over directions and each element's atoms, are 1.27 for Cs, 0.94 for Li, −1.24 for N and 0.09 for H. A line's dipole needn't follow from the mean Born charges, since their principal values run from −1.73 to −0.98 for N and from −0.30 to 0.36 for H.", "An imaginary frequency means that in r²SCAN+rVV10 the crystal would distort along that vibration. Moving the atoms along the vibration at 123i cm⁻¹ would lower the space group to Cmc2_1.", "The remaining notes are on the crystal's structure and ground state.", "Learned potentials relaxed some other structures of this formula and put them higher, and DFT didn't calculate them, so one may still be lower."]}, "run_times": {"this_property": ["r²SCAN+rVV10 finite-difference Γ-point phonons with their ground state (24 atoms, 75 k-points): 85 s on 16 vCPUs (AMD EPYC).", "r²SCAN DFPT permittivity and Born charges with their ground state (24 atoms, 75 k-points, further k-points of its own for the field's response): 15 s on 16 vCPUs (AMD EPYC).", "Together these used 27 vCPU-minutes."]}}